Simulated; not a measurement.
{"formula": "DyVO3", "space_group": "Pnma", "property": "Bader charges", "method": {"name": "r²SCAN+U (U = 1 eV on V), with Bader's analysis of the density", "program": "our DFT code", "known_error": "In our tests on ten compounds of lanthanides with 4f in the core, our DFT code's charge on the lanthanide was 0.03 to 0.08 e higher than VASP's, and no other element's differed by more."}, "notes": ["A Bader charge is not an oxidation state: in a salt it's usually smaller, and in an alloy it also counts how the atoms share the space.", "Our own script averages the atoms' charges, and gives any maximum of the density on a bond between two like atoms of a non-metal or metalloid to those atoms.", "The remaining notes are on the crystal's structure and ground state.", "Dy is calculated as trivalent, with its 4f electrons held in the core, so their moment and levels are left out. Its PAW file is pslibrary's, regenerated with an added f projector that was set by agreement with VASP.", "In our tests on oxides, the gap in r²SCAN with a U missed measured ones by 0.5 eV on average, and was about as often too wide as too narrow.", "r²SCAN+U can choose the wrong magnetic order, or give one to a crystal that really has none."], "structure": {"cell": {"a": 5.682, "b": 7.523, "c": 5.259}, "sites": [["Dy", "4c", 0.072, 0.25, 0.48], ["V", "4a", 0, 0, 0], ["O", "4c", 0.4565, 0.25, 0.6148], ["O", "8d", 0.189, 0.5569, 0.6948]], "relaxed_in": "r²SCAN+U (U = 1 eV on V)", "starting_structure": "a calculated one from the Materials Project"}, "values": {"mean_charges_e": {"Dy": 2.18, "V": 1.92, "O": -1.37}, "mean_basin_volumes_Å3": {"Dy": 12.9, "V": 7.7, "O": 11.9}}, "ground_state": {"method": "r²SCAN+U", "program": "our DFT code", "energy_above_hull_meV_per_atom": 0, "magnetic_order_without_4f_moments": "ferromagnetic"}, "run_times": {"this_property": ["Our DFT code, r²SCAN+U single point with Bader charges (20 atoms, 200 k-points, spin-polarised): 30 s on 16 vCPUs (AMD EPYC)."]}}